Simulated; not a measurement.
{"formula": "Zn2FeAl3O8", "space_group": "R-3m", "property": "band gap and magnetic moments under pressure", "method": {"name": "r²SCAN+U (U = 2.5 eV on Fe), from cells of slightly less and more volume with the shape and atoms relaxed, at 0 K", "program": "dft", "known_error": "In our tests of r²SCAN on nine mostly stiff crystals without moments, the gap's dE/d ln V was on average 1.0 eV from the measured one and its dE/dP 7 meV per GPa, though a soft crystal's error per GPa can be many times that, and those tests say nothing of a magnet's slopes."}, "notes": ["The remaining notes are on the crystal's structure and ground state.", "In our tests on oxides, the gap in r²SCAN with a U missed measured ones by 0.5 eV on average, and was about as often too wide as too narrow.", "r²SCAN+U can choose the wrong magnetic order, or give one to a crystal that really has none."], "caution": "Some of these results are doubtful; see the notes after them.", "values": {"gap_slope_with_pressure_meV_per_GPa": -4.7, "gap_slope_with_log_volume_eV": 0.96, "least_direct_gap_slope_with_log_volume_eV": 0.96, "log_moment_slope_with_log_volume": 0.02, "hydrostatic_bulk_modulus_GPa": 204}, "structure": {"cell": {"a": 5.745, "c": 14.334}, "sites": [["Zn", "6c", 0, 0, 0.3743], ["Fe", "3a", 0, 0, 0], ["Al", "9d", 0.5, 0, 0.5], ["O", "6c", 0, 0, 0.2364], ["O", "18h", 0.1516, 0.8484, 0.0927]], "relaxed_in": "r²SCAN+U (U = 2.5 eV on Fe)", "starting_structure": "a calculated one, made by putting other elements into a structure from the Materials Project or the Crystallography Open Database and relaxing it with the learned potential PET-OMat"}, "ground_state": {"method": "r²SCAN+U", "program": "dft", "energy_above_hull_meV_per_atom": 10, "band_gap_eV": 2.67, "magnetic_order": "antiferromagnetic"}, "notes_on_the_results": {"notes": ["With 2% less and more volume (steps of 0.02 in ln V), and the shape and atoms relaxed, in the same magnetic order, the pressure changes by +4.24 and −3.90 GPa, which is a bulk modulus of 204 GPa. Each 1% of volume changes a by 0.35% and c by 0.30%.", "The r²SCAN+U gap changes by −21 meV when squeezed and by +18 meV when stretched, so dE/d ln V is 0.96 eV and dE/dP is −4.7 meV per GPa.", "The least direct gap changes by −21 meV when squeezed and by +17 meV when stretched, so its dE/d ln V is 0.96 eV and its dE/dP is −4.7 meV per GPa.", "The integral of the spin density's size, which is 0.36 μB per atom, changes by −0.03% when squeezed and by +0.03% when stretched, so d ln m/d ln V is 0.02.", "A slope of under 1 eV in the volume is within the method's error, so even its sign is unsure."]}, "run_times": {"this_property": ["r²SCAN+U relaxation in a fixed cell, 5 runs (28 atoms, 196 k-points, spin-polarised): from 17 s (2 steps) to 28 s (4 steps) on 16 vCPUs, summing to 1.8 min.", "r²SCAN+U single point with band energies, 3 runs (28 atoms, 196 k-points, bands at 21 k-points, spin-polarised): 14 to 18 s each on 16 vCPUs (AMD EPYC), summing to 47 s.", "Together these used 41 vCPU-minutes."]}}